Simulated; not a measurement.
{"formula": "LiScVF6", "space_group": "P4_2nm", "property": "magnetic ground state among collinear orders", "method": {"name": "r²SCAN+U (U = 1 eV on V)", "program": "dft", "known_error": "On oxides and halides with a U in our tests, it told rightly whether a magnet has a net moment or is an antiferromagnet in 158 of 184, missed measured ordered moments by 0.3 μB on average, and gave an order to 10 of 11 that really have none. Its competing phases and elements may have used any of our builds. Put on one zero, their energies agreed within 0.13 meV per atom in nine of ten, but about one magnetic run in fifty ended in another state."}, "notes": ["The moments are spins alone, and a site's is that within a sphere whose radius is about 0.4 of its atom's shortest bond.", "In our tests on five chlorides and bromides, the gap in r²SCAN with a U was up to 1.5 eV too narrow. We have tested no fluoride, whose gap may be several eV too narrow."], "caution": "Some of these results are doubtful; see the notes after them.", "structure": {"cell": {"a": 4.771, "c": 9.406}, "sites": [["Li", "2a", 0, 0, 0], ["Sc", "2a", 0, 0, 0.3343], ["V", "2a", 0, 0, 0.6684], ["F", "4c", 0.1934, 0.1934, 0.1706], ["F", "4c", 0.1985, 0.1985, 0.4963], ["F", "4c", 0.2001, 0.2001, 0.8364]], "relaxed_in": "r²SCAN+U (U = 1 eV on V)", "starting_structure": "a calculated one from the Alexandria database"}, "values": {"magnetic_order": "ferromagnetic", "kind_of_order_is_decided_in_this_method": false, "net_moment_μB_per_formula_unit": 3.0, "magnetisation_T": 0.33, "site_moments_μB": {"V": 2.27}, "list_of_orders": [{"order": "spins opposed in none of the V–V pairs at 4.77 Å and half at 5.79 Å", "energy_meV_per_magnetic_atom": 0.0}, {"order": "spins opposed in none of the V–V pairs at 4.77 Å and all at 5.79 Å", "energy_meV_per_magnetic_atom": 0.0}, {"order": "parallel spins", "energy_meV_per_magnetic_atom": 0}, {"order": "spins opposed in half of the V–V pairs at 4.77 Å and half at 5.79 Å", "energy_meV_per_magnetic_atom": 0.1}, {"order": "spins opposed in all of the V–V pairs at 4.77 Å and half at 5.79 Å", "energy_meV_per_magnetic_atom": 0.2}]}, "ground_state": {"method": "r²SCAN+U", "program": "dft", "energy_above_hull_meV_per_atom": 10}, "notes_on_the_results": {"notes": ["By their coarse meshes of k-points, the list's energies can be several meV off.", "The lowest orders that were compared lie within 1 meV per magnetic atom of each other, so in this method the crystal would order only below about 10 K, if at all, unless other pairs of spins couple more strongly.", "The crystal lies 10 meV per atom above another structure of this formula, one built by analogy with a form of LiMnVF₆, in space group P321.", "The magnetic order is undecided, since the lowest states are too close to rank with confidence. One of them has opposed spins and no net moment, and the values are for another.", "This is the lowest state found from eight collinear starts. The list's distances and energies, per V, are from rougher runs with fewer k-points, on the structure relaxed from parallel spins. The gap depends on the order: in r²SCAN+U and on the same k-points, another state, with opposed spins and no net moment, has a gap that is 0.06 eV wider. The list leaves out the state without moments, which lies at +3171."]}}